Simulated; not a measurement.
{"formula": "Mn4GaSnC2", "space_group": "P-6m2", "property": "orbital make-up of the electronic states", "method": {"name": "r²SCAN, with Löwdin's projections of the states", "program": "our DFT code", "known_error": "In our tests on 61 crystals, our DFT code and VASP agreed within 0.05 eV on a centre and 1 point on a share nine times in ten, but another choice of orbitals often changes a share by 10 to 60% of itself, and typically moves a centre by 0.1 eV, or by 0.3 for an early metal's d and 0.7 for a metal's p."}, "notes": ["Our DFT code projects the states on free atoms' orbitals, made orthogonal by Löwdin's method, and our own script averages over energy, so counts and shares are approximate.", "A shell's centre is the mean energy of the middle 80% of its filled states, over all its element's atoms, and its marks are the means around their 10% and 90% points. Its count includes its share of the bonds, so a formally empty shell has one too.", "Energies are from the Fermi level, and states are counted down to −12 eV, or −17 for Ga 4s, Ga 4p, Sn 5s, Sn 5p and C 2p. A shell may have gaps between its marks, so its centre is a mean and needn't be a level. Weight in a distant band can pull a mark far out, and the centre too.", "Densities of states are of both spins, and are converged to about 5%, except beside narrow peaks and in dips. Those at the Fermi level are averaged over about 0.1 eV, so beside a steep edge they take in its tail.", "The rest of the states lies in shells that aren't named, such as most elements' outer s, or in no orbital, as between the atoms. Most metals' empty p shells aren't projected on, so their neighbours' counts and shares take in part of that weight.", "These states are calculated without spin–orbit coupling, which would split Sn 5p.", "The remaining notes are on the crystal's structure and ground state.", "r²SCAN puts grey tin, the reference for Sn, about 0.1 eV per atom too far below white tin, the metal (against the real difference in Mehl et al., arXiv:2010.07168). So a metal's formation energy can be about 0.1 eV too high for each Sn atom, as our fit to measured intermetallics also finds, with a wide scatter. That changes its energy above the hull only where elemental Sn is a competing phase.", "r²SCAN can give a metal moments that are too large, or that the real one lacks, and can choose the wrong order."], "values": {"filled_shells": {"Mn 3d": {"electrons_per_atom": 5.6, "centre_eV": -3.02, "lower_mark_eV": -5.7, "upper_mark_eV": -1.0}, "Ga 4s": {"electrons_per_atom": 1.2, "centre_eV": -6.74, "lower_mark_eV": -9.7, "upper_mark_eV": -3.2}, "Ga 4p": {"electrons_per_atom": 2.3, "centre_eV": -3.68, "lower_mark_eV": -8.4, "upper_mark_eV": -1.1}, "Sn 5s": {"electrons_per_atom": 1.5, "centre_eV": -7.88, "lower_mark_eV": -11.8, "upper_mark_eV": -2.2}, "Sn 5p": {"electrons_per_atom": 2.8, "centre_eV": -4.53, "lower_mark_eV": null, "upper_mark_eV": -1.4}, "C 2p": {"electrons_per_atom": 3.4, "centre_eV": -5.39, "lower_mark_eV": -7.0, "upper_mark_eV": -3.4}}, "states_at_the_fermi_level_per_eV_per_atom": 0.46, "mean_states_per_eV_per_atom_in_ranges_from_the_fermi_level": {"−1.5 to 0 eV": 0.41, "−0.3 to 0 eV": 0.43, "0 to 0.3 eV": 0.43, "0 to 1.5 eV": 0.68}, "shares_at_the_fermi_level_percent": {"Mn 3d": 76, "Sn 5p": 6, "Ga 4p": 5, "C 2p": 4, "Sn 5s": 3, "Ga 4s": 1, "the rest": 6}, "states_at_the_fermi_level_per_eV_per_atom_of_its_element": {"Mn 3d": 0.69, "Ga 4s": 0.022, "Ga 4p": 0.18, "Sn 5s": 0.1, "Sn 5p": 0.21, "C 2p": 0.072}}, "structure": {"cell": {"a": 3.002, "c": 12.739}, "sites": [["Mn", "2g", 0, 0, 0.3166], ["Mn", "2h", "1/3", "2/3", 0.1592], ["Ga", "1a", 0, 0, 0], ["Sn", "1d", "1/3", "2/3", 0.5], ["C", "2i", "2/3", "1/3", 0.2378]], "relaxed_in": "r²SCAN", "starting_structure": "a calculated one from the Open Quantum Materials Database"}, "ground_state": {"method": "r²SCAN", "program": "our DFT code", "energy_above_hull_meV_per_atom": 94, "magnetic_order": "antiferromagnetic"}, "notes_on_the_results": {"notes": ["Part of Sn 5p lies far down, among the s bands, which pull its lower mark down to −9.6 eV, so that isn't given as a value.", "Within 1.5 eV of the Fermi level the density of states, per eV and atom and averaged over about 0.1 eV, is highest (0.90) at +1.45 eV. Within 1.5 eV of the Fermi level it is lowest (0.26) at −0.40 eV."]}, "run_times": {"this_property": ["Our DFT code, r²SCAN single point with density of states (16 atoms, 588 k-points, 1,875-point k-mesh for the density of states, spin-polarised): 1.9 min on 16 vCPUs (AMD EPYC)."]}}